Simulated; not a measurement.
{"title": "Diffusion of Sb through Mo, by vacancies", "series": ["Guests in Mo, on the host's site", "Sb in elemental metals, on the host's site"], "method": "Plane-wave PAW DFT in our DFT code, in a neutral periodic cell of the ideal crystal, of fixed size, at 0 K, with no zero-point energy or spin–orbit coupling. The learned potential PET-OMat-S 1.0 proposed starting structures, and gives none of the values. r²SCAN relaxed them with quicker settings: a 2×2×2 k-mesh, a smearing of 0.2 eV, coarser grids, larger cores for a host's late metals, and plane waves that fade out around 390 eV. r²SCAN's energies are single points at those structures, on a 5×5×5 mesh (interpolated from a coarser one) with that cutoff at 450 eV and a search for lower electronic and magnetic states, and are extrapolated from a smearing of 0.1 eV to none. PBEsol, RPBE and optB86b-vdW gave single points on the coarse mesh, with spin only where r²SCAN has moments and with those structures stretched to each one's own lattice, and take r²SCAN's correction for the mesh.", "search": "The potential found 4 forms and tried 21 paths between them. r²SCAN then made 6 relaxations, screened the saddles that could matter by single points, and made 4 climbing-image elastic bands, from bent starts. No saddle's vibrations were calculated. The search allows one vacancy, within 5.0 Å of the guest, and at most one host atom on a wrong site, so it leaves out clusters of vacancies. This is diffusion through the perfect lattice, while in a real film grain boundaries are often much faster.", "definitions": "The migration barrier is the highest saddle of the lowest path found on which the guest can travel without end, over the defect's lowest form. The pair has to travel as a whole, so the vacancy must also get round the guest, or leave it and come back. A binding energy is positive where the two attract. The activation energies are the highest saddle over the lone guest on its site, with and without the cost of making the vacancy, and hold at low temperature while few guests are paired. But where a vacancy costs less than the binding energy, most guests on these sites are paired in equilibrium, so the one with equilibrium vacancies counts from the pair, and equals the migration barrier. Clusters aren't allowed for. A guest that prefers another sort of site has to pay that difference too. A removed host atom joins the host. A relaxation volume is by how much the defect would swell a free crystal, and directions are on the conventional cell's three axes.", "known_errors": "Against measurements, the main method's activation energies were 7% off on average (0.23 eV, and at worst 32% too low, for Pt in Pt) for self-diffusion in 9 metals, and 6% off on average (0.22 eV, and at worst 17% too high, for Al in Zr) for 14 solutes in Ni, W, Ti and Zr. Differences between guests in one host were off by 0.28 eV, which is 74% of their mean size, and 10 of the 11 over 0.3 eV had the right sign. That misses our mark for the differences. The barrier wasn't checked apart from the other terms. In tests, a final mesh 1.6 times as dense moved 9 barriers by 0.01 eV on average (0.4% of their size, and 0.03 eV at most), and 21 vacancies' formation energies by 0.03 eV on average (1.4% of their size, and 0.13 eV at most). Cells of twice the size moved 14 barriers by 0.09 eV on average (3.0% of their size, and 0.39 eV at most), and 12 vacancies' formation energies by 0.07 eV on average (2.3% of their size, and 0.29 eV at most). VASP in our DFT code's place moved 7 barriers by 0.01 eV on average (0.3% of their size, and 0.02 eV at most), and 4 vacancies' formation energies by 0.01 eV on average (0.3% of their size, and 0.02 eV at most). The search can miss a lower path or form. Of 53 routes that a test searched again, twice as hard and with other potentials, 4 ended with a saddle or a resting form over 0.1 eV lower, and 2 with one that much higher, by up to 23% of the barrier. Binding energies are less sure in proportion. The denser mesh moved 7 of them by 0.03 eV on average (9% of their size, and 0.06 eV at most), and the larger cells moved 10 by 0.04 eV (10%, and 0.14 eV at most).", "host": {"name": "Mo", "structure": "body-centred cubic", "space_group": "Im-3m (229)", "r²SCAN lattice constants, Å": [3.151, 3.151, 3.151], "r²SCAN bulk modulus, GPa": 273, "supercell": "108 sites, at least 13.37 Å from their images"}, "values": {"migration barrier, eV": {"r²SCAN": 1.87, "PBEsol": 1.74, "RPBE": 1.68, "optB86b-vdW": 1.68}, "vacancy's formation energy, eV": {"r²SCAN": 3.11, "PBEsol": 2.98, "RPBE": 2.79, "optB86b-vdW": 2.9}, "activation energy with equilibrium vacancies, eV": {"r²SCAN": 4.25, "PBEsol": 4.09, "RPBE": 3.81, "optB86b-vdW": 3.95}, "binding energy of the lowest pair, eV": {"r²SCAN": 0.73, "PBEsol": 0.63, "RPBE": 0.66, "optB86b-vdW": 0.63}, "activation energy at a fixed concentration of vacancies, eV": {"r²SCAN": 1.14, "PBEsol": 1.1, "RPBE": 1.02, "optB86b-vdW": 1.05}, "r²SCAN binding energy of a pair 4.46 Å apart, partly with the quicker settings, eV": 0.03, "the path's highest hop that moves the guest": {"in which": "the guest moves 2.18 Å", "its top over the lowest pair, eV": {"r²SCAN": 0.65, "PBEsol": 0.56, "RPBE": 0.5, "optB86b-vdW": 0.53}}, "directions": "That barrier is for travel in all three dimensions.", "agreement": "r²SCAN, PBEsol, RPBE and optB86b-vdW put the migration barrier from 1.68 to 1.87 eV, a spread of 10% of r²SCAN's value."}, "rates": {"about": "Each is log₁₀ of a rate in s⁻¹, as ν exp(−E/kT) with that functional's energy. ν is 3.7 THz, the frequency in a sine-shaped well of the limiting hop's r²SCAN height, length and mass. That leaves out the entropy and the number of equivalent hops, which can add two or more decades, and an error of 0.1 eV is 0.75 decades at 400 °C.", "one pair's passages over the highest saddle": {"100 °C": {"r²SCAN": -12.7, "PBEsol": -10.9, "RPBE": -10.1, "optB86b-vdW": -10.2}, "400 °C": {"r²SCAN": -1.4, "PBEsol": -0.4, "RPBE": 0.0, "optB86b-vdW": -0.0}, "800 °C": {"r²SCAN": 3.8, "PBEsol": 4.4, "RPBE": 4.7, "optB86b-vdW": 4.7}}, "one guest atom's, with equilibrium vacancies": {"100 °C": {"r²SCAN": -44.8, "PBEsol": -42.6, "RPBE": -38.8, "optB86b-vdW": -40.7}, "400 °C": {"r²SCAN": -19.3, "PBEsol": -18.0, "RPBE": -15.9, "optB86b-vdW": -17.0}, "800 °C": {"r²SCAN": -7.4, "PBEsol": -6.6, "RPBE": -5.3, "optB86b-vdW": -6.0}}}, "the lowest form, in r²SCAN": {"form": "The guest is on a site of Mo, 0.28 Å from its centre. Empty site: Mo (2.5 Å from the guest).", "guest's nearest atoms' distances, Å": {"Mo": [2.74, 2.74, 2.74, 2.87, 2.87, 2.87, 3.0, 3.0, 3.0, 3.01, 3.3, 3.3, 3.31]}, "guest's Bader charge, e": -0.46, "guest's Bader volume, Å³": 21.0, "guest's moment, μB": 0.0, "relaxation volume, Å³": -2.4, "atoms around the guest (x y z from it, Å)": "Mo -1.79 -1.47 1.47; Mo 1.47 -1.47 -1.79; Mo 1.47 1.79 1.47; Mo -1.75 -1.44 -1.76; Mo -1.76 1.76 1.44; Mo 1.44 1.76 -1.76; Mo -0.15 0.15 2.99; Mo -1.73 1.73 -1.73; Mo 2.99 0.15 -0.15; Mo -0.16 -3.00 -0.16; Mo -3.29 0.16 -0.16; Mo -0.16 0.16 -3.30; Mo -0.16 3.30 -0.16"}, "the highest saddle, in r²SCAN": {"on a hop in which": "an atom of Mo moves 2.67 Å", "that atom's nearest atoms' distances, Å": {"Mo": [2.62, 2.67, 2.68, 2.69, 2.7, 2.77, 3.18, 3.18], "Sb": [3.1]}, "guest's nearest atoms' distances, Å": {"Mo": [2.76, 2.76, 2.76, 2.83, 2.83, 2.83, 2.91, 3.04, 3.1, 3.1, 3.11, 3.23, 3.24, 3.24]}, "guest's Bader charge, e": -0.49, "guest's Bader volume, Å³": 20.1, "guest's moment, μB": 0.0, "relaxation volume, Å³": -2.0, "atoms around the guest (x y z from it, Å)": "Mo -1.71 -1.53 1.53; Mo 1.53 1.71 1.53; Mo 1.52 -1.53 -1.72; Mo 1.51 1.70 -1.69; Mo -1.70 -1.51 -1.69; Mo -1.70 1.70 1.51; Mo -1.68 1.68 -1.68; Mo -0.07 0.07 3.04; Mo 2.09 -2.09 0.93; Mo 3.10 0.15 -0.12; Mo -0.15 -3.10 -0.12; Mo -0.09 0.09 -3.22; Mo -3.24 0.10 -0.09; Mo -0.10 3.24 -0.09"}, "path": {"about": "Energies here are r²SCAN's with the quicker settings, over form A, which is the lowest with the final ones. These hops can be repeated without end, and each round advances the guest by 0.91 Å along [1 1 1] on average.", "forms": {"A": {"energy, eV": 0.0, "form": "The guest is on a site of Mo, 0.28 Å from its centre. Empty site: Mo (2.5 Å from the guest)."}, "B": {"energy, eV": 0.7, "form": "The guest is on a site of Mo, 0.03 Å from its centre. Empty site: Mo (4.4 Å from the guest)."}}, "hops": [{"from": "A", "to": "B", "in which": "an atom of Mo moves 2.67 Å", "top, eV": 1.89}, {"from": "B", "to": "A", "in which": "an atom of Mo moves 2.67 Å", "top, eV": 1.89}, {"from": "A", "to": "A", "in which": "the guest moves 2.18 Å", "top, eV": 0.66}]}, "run_times": ["r²SCAN relaxation of the perfect supercell, in our DFT code (108 atoms): 127 s on 16 vCPUs (AMD EPYC).", "r²SCAN single points at the full cutoff, on the fine mesh with a search for lower electronic states, and on the coarse mesh, in our DFT code, 2 runs (107 to 108 atoms): 882 to 1,016 s each on 16 vCPUs (AMD EPYC).", "single points in PBEsol, RPBE, optB86b-vdW, in our DFT code, 2 runs (107 to 108 atoms): 163 to 174 s each on 8 vCPUs (AMD EPYC).", "relaxations of a reference crystal or molecule in each functional, in our DFT code, 4 runs (1 to 6 atoms): 5 to 57 s each on 8 vCPUs (AMD EPYC).", "a search for forms and paths with the learned potential PET-OMat-S 1.0, which only proposes structures (107 atoms): 180 s on 8 vCPUs (Intel Xeon).", "a stretch of the search for the lowest path, which is many r²SCAN relaxations and elastic bands, in our DFT code (107 atoms): 94 s on one H100.", "r²SCAN single points at the full cutoff, on the fine mesh with a search for lower electronic states, and on the coarse mesh, in our DFT code, 5 runs (107 to 108 atoms): 39 to 51 s each on one H100.", "single points in PBEsol, RPBE, optB86b-vdW, in our DFT code, 2 runs (107 to 108 atoms): 16 to 24 s each on one H100.", "a search for single sites' forms with the learned potential PET-OMat-S 1.0, which only proposes structures, 2 runs (107 to 108 atoms): 38 to 127 s each on 4 vCPUs (AMD EPYC, Intel Xeon).", "r²SCAN relaxations of one site, in our DFT code, 2 runs (107 to 108 atoms): 130 to 197 s each on 8 vCPUs (AMD EPYC, AMD EPYC 9755)."]}